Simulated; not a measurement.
{"formula": "LaRhSn", "space_group": "P-62m", "property": "relaxed structure and formation energy", "method": {"name": "r²SCAN", "program": "dft", "known_error": "On alloys and other crystals with few anions or none in our tests, it missed measured formation enthalpies by 0.05 eV per atom and volumes by 1.5% on average."}, "notes": ["A learned potential took the relaxation's first steps, and DFT finished it. No distortion of lower symmetry was looked for, except any that an order of spins or orbitals brings, so the crystal may be unstable against one.", "The values with spin–orbit coupling rest on a further run, with no atom moved. All the others leave it out.", "The hull is built from a list of measured and predicted phases of these elements, in the same method. Most of those were relaxed by a learned potential and then loosely by DFT, which in a few left the potential's cell as it was.", "In our tests the cohesive energies of 22 transition metals missed by 0.4 eV per atom on average, and a compound carries its elements' errors in proportion.", "The states at the Fermi level are averaged over about 0.1 eV.", "A label such as Rh1 counts that element's sites, in the structure's order.", "The formation energy is relative to double hcp La, fcc Rh and grey Sn.", "r²SCAN puts grey tin, the reference for Sn, about 0.1 eV per atom too far below white tin, the metal (against the real difference in Mehl et al., arXiv:2010.07168). So a metal's formation energy can be about 0.1 eV too high for each Sn atom, as our fit to measured intermetallics also finds, with a wide scatter. That changes its energy above the hull only where elemental Sn is a competing phase."], "structure": {"cell": {"a": 7.515, "c": 4.238}, "sites": [["La", "3f", 0.4172, 0, 0], ["Rh", "1a", 0, 0, 0], ["Rh", "2d", "1/3", "2/3", 0.5], ["Sn", "3g", 0.7558, 0, 0.5]], "relaxed_in": "r²SCAN", "before_relaxation": {"source": "a calculated one from the Materials Project", "space_group": "P-62m", "cell": {"a": 7.51, "c": 4.247}, "sites": [["La", "3f", 0.4162, 0, 0], ["Rh", "1a", 0, 0, 0], ["Rh", "2d", "1/3", "2/3", 0.5], ["Sn", "3g", 0.7547, 0, 0.5]]}}, "values": {"formation_energy_eV_per_atom": -0.937, "energy_above_hull_meV_per_atom": 0, "cohesive_energy_eV_per_atom": 5.15, "band_gap_eV": 0.0, "states_at_fermi_level_per_eV_per_atom": 0.83, "unenhanced_sommerfeld_coefficient_mJ_per_K2_per_mol_of_atoms": 1.96, "density_g_per_cm3": 8.66, "volume_Å3_per_atom": 23.03, "magnetic_order": "none", "formation_energy_with_spin_orbit_eV_per_atom": -0.936, "band_gap_with_spin_orbit_eV": 0.0, "states_at_fermi_level_with_spin_orbit_per_eV_per_atom": 0.82, "dimensions_of_bonding": 3, "is_polar": false, "nearest_neighbours_Å": {"Rh–Sn": 2.8, "La–Rh": 3.1}, "neighbours": {"La": "5 Rh (4 at 3.10 and 1 at 3.14 Å), 6 Sn (2 at 3.31 and 4 at 3.45 Å) and 4 La at 3.91 Å", "Rh1": "6 Sn at 2.80 Å and 3 La at 3.14 Å", "Rh2": "3 Sn at 2.90 Å and 6 La at 3.10 Å", "Sn": "4 Rh (2 at 2.80 and 2 at 2.90 Å), 2 Sn at 3.18 Å and 6 La (2 at 3.31 and 4 at 3.45 Å)"}, "lowest_mixture_of_other_formulas": [{"formula": "La3Rh2Sn2", "space_group": "Pbcm", "share_of_atoms": 0.583, "formation_energy_eV_per_atom": -0.928, "structure_is_by_analogy": true}, {"formula": "LaRh2Sn2", "space_group": "P4/nmm", "share_of_atoms": 0.417, "formation_energy_eV_per_atom": -0.813, "structure_is_from": "OQMD"}], "energy_above_that_mixture_meV_per_atom": -56}, "measured": ["The measured Debye temperature is 241 K, from the heat capacity, on a single crystal (Nie et al., arXiv:2301.01467, 2023).", "The measured electron–phonon coupling is 0.47, by McMillan's formula with μ* = 0.1, from the critical temperature, on a single crystal (Nie et al., arXiv:2301.01467, 2023).", "The measured superconducting critical temperature is 1.9 K, from the heat capacity, on a single crystal (Nie et al., arXiv:2301.01467, 2023).", "The measured Sommerfeld coefficient is 11.15 mJ/K² per mole of formula units, from the heat capacity, on a single crystal (Nie et al., arXiv:2301.01467, 2023).", "The measured isomer shift of its Sn atoms is 1.98 mm/s, against CaSnO₃, at 78 K, by Mössbauer spectroscopy (Schmidt et al., Zeitschrift für Naturforschung B, 2005).", "Measured: Sommerfeld coefficient 3.72 mJ/(K² mol of atoms) (from the heat capacity, on a single crystal).", "Measured: Sommerfeld coefficient 2.93 mJ/(K²·mol of atoms) (ZrNiAl type, single crystal, fit over 2-15 K, specific heat).", "Measured: band gap 0 eV (ZrNiAl type, a metal, no gap)."], "notes_on_the_results": {"notes": ["Learned potentials relaxed some other structures of this formula and put them higher, and DFT didn't calculate them. The nearest is in space group P2_13, and is estimated to lie about 140 meV per atom higher.", "The relaxed crystal is itself among the listed phases, one from the Materials Project, and the Materials Project or the COD lists a sample in its space group.", "No lower state came from starting with parallel or opposed spins."]}, "run_times": {"relaxation_and_ground_state": ["r²SCAN single point, 13 runs (9 atoms): from 14 s (250 k-points, light settings) to 1.9 min (225 k-points, spin-polarised, light settings) on 4 vCPUs, summing to 13 min.", "r²SCAN single point, 5 runs (spin-polarised, light settings): from 45 s (18 atoms, 5×5×5 k-mesh) to 1.9 min (18 atoms, 162 k-points) on 16 vCPUs, summing to 6.7 min.", "r²SCAN relaxation (9 atoms, 225 k-points, 5 steps): 65 s on 4 vCPUs (AMD EPYC).", "r²SCAN single point with band energies (9 atoms, 243 k-points, bands at 120 k-points): 29 s on 16 vCPUs (AMD EPYC).", "r²SCAN single point with density of states (9 atoms, 112 k-points, 896-point k-mesh for the density of states): 23 s on 4 vCPUs (AMD EPYC).", "r²SCAN+SOC single point with density of states (9 atoms, 112 k-points, 896-point k-mesh for the density of states): 2.0 min on 16 vCPUs (Intel Xeon).", "Together these used 3.4 vCPU-hours."]}}